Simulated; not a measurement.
{"formula": "CaIrInSn", "space_group": "C2/m", "property": "electric field gradients and quadrupole couplings", "method": {"name": "r²SCAN", "program": "dft", "known_error": "These runs use's own PAW data, which differ from the ground state's."}, "notes": ["The gradients are for atoms at rest. Vzz is the tensor's principal value of largest size. A coupling is the size of eQVzz/h, for the isotope's tabulated quadrupole moment Q (Stone, IAEA, INDC(NDS)-0833, 2021).", "Spin–orbit coupling is left out, which can move the gradients at and beside Ir, In and Sn. In our tests it moved some heavy elements' by next to nothing, and Bi's in Bi₂Se₃ by over half."], "caution": "Some of these results are doubtful; see the notes after them.", "values": {"sites": {"Ca": {"Vzz_1e21_V_per_m2": -3.62, "asymmetry": 0.9, "isotope": "43Ca", "quadrupole_coupling_size_MHz": 3.58, "highest_NQR_line_MHz": 0.699}, "Ir": {"Vzz_1e21_V_per_m2": -6.76, "asymmetry": 0.77, "Vzz_axis": "along b", "isotope": "191Ir", "quadrupole_coupling_size_MHz": 133, "highest_NQR_line_MHz": 73.0}, "In": {"Vzz_1e21_V_per_m2": 10.3, "asymmetry": 0.19, "isotope": "115In", "quadrupole_coupling_size_MHz": 192, "highest_NQR_line_MHz": 31.9}, "Sn": {"Vzz_1e21_V_per_m2": 15.6, "asymmetry": 0.23}}}, "structure": {"cell": {"a": 10.689, "b": 4.369, "c": 7.664, "beta": 90.6}, "sites": [["Ca", "4i", 0.0669, 0, 0.2513], ["Ir", "4i", 0.2132, 0, 0.7388], ["In", "4i", 0.3514, 0, 0.0459], ["Sn", "4i", 0.3545, 0, 0.4464]], "relaxed_in": "r²SCAN", "starting_structure": "a calculated one from the Open Quantum Materials Database"}, "ground_state": {"method": "r²SCAN", "program": "dft", "energy_above_hull_meV_per_atom": 0, "magnetic_order": "none"}, "notes_on_the_results": {"notes": ["By Löwdin's projections in the DFT code, Ir's d orbitals hold 8.27 electrons, and dxy + dx²−y² − (dxz + dyz)/2 − dz² is 0.00, with z along the axis of Vzz. These counts move charge from anions to cations, so they compare only between sites with like neighbours, and to about 0.03 electron. A positive imbalance makes Vzz more positive, but uneven p orbitals, which aren't counted, often outweigh it.", "The gradient at Ir is less sure than the known error says.", "At Ca, In and Sn, a coarser mesh of k-points may change the gradient by up to a quarter, or by 0.04 × 10²¹ V/m² where it is small.", "Where the asymmetry is near 1, Vzz's sign and axis say little."]}, "run_times": {"this_property": ["r²SCAN single point with electric field gradients (8 atoms, 2,240 k-points): 30 s on 16 vCPUs (Intel Xeon).", "r²SCAN single point with electric field gradients on a coarser k-mesh as a check (8 atoms, 1,080 k-points): 54 s on 4 vCPUs (Intel Xeon).", "r²SCAN single point (8 atoms, 540 k-points): 8 s on 16 vCPUs (AMD EPYC).", "Together these used 14 vCPU-minutes."]}}